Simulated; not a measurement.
{"formula": "InAlVF6", "space_group": "P312", "property": "orbital make-up of the electronic states", "method": {"name": "r²SCAN+U (U = 1 eV on V), with Löwdin's projections of the states", "program": "our DFT code", "known_error": "In our tests on eleven compounds of Cr to Ni, VASP's U, which acts on other orbitals than our DFT code's, gave the d states 1 to 9 points more of the valence edge, in one made the lowest empty state another band's, and moved the d states' centre up by up to 0.4 eV and the anion's p down by up to 0.6 in the five where those were compared, while another choice of orbitals often changes a share by 10 to 60% of itself."}, "notes": ["Our DFT code projects the states on free atoms' orbitals, made orthogonal by Löwdin's method, and our own script averages over energy, so counts and shares are approximate.", "A shell's centre is the mean energy of the middle 80% of its filled states, over all its element's atoms, and its marks are the means around their 10% and 90% points. Its count includes its share of the bonds, so a formally empty shell has one too.", "What a shell has below the lowest energy that is counted, as in the 2s bands of N, O and F, is left out, so its count can be short.", "Energies are from the valence-band top, and states are counted down to −12 eV, or −17 for In 5s. A shell may have gaps between its marks, so its centre is a mean and needn't be a level. Weight in a distant band can pull a mark far out, and the centre too.", "The U lowers the filled states of the shell that it acts on and raises the empty ones, so these figures depend on its size.", "The shares of the highest filled and the lowest empty state are means over any states that are degenerate with them. Those within 0.3 eV can differ, since a flatter band nearby can outweigh that state.", "The rest of the states lies in shells that aren't named, such as most elements' outer s, or in no orbital, as between the atoms. Most metals' empty p shells aren't projected on, so their neighbours' counts and shares take in part of that weight.", "These states are calculated without spin–orbit coupling, which would split In 5p.", "The remaining notes are on the crystal's structure and ground state.", "In our tests on five chlorides and bromides, the gap in r²SCAN with a U was up to 1.5 eV too narrow. We have tested no fluoride, whose gap may be several eV too narrow.", "r²SCAN+U can choose the wrong magnetic order, or give one to a crystal that really has none."], "caution": "The crystal's structure or ground state is in some doubt; see the notes after the results.", "structure": {"cell": {"a": 5.258, "c": 5.931}, "sites": [["In", "1a", 0, 0, 0], ["Al", "1d", "1/3", "2/3", 0.5], ["V", "1f", "2/3", "1/3", 0.5], ["F", "6l", 0.0386, 0.3905, 0.3278]], "relaxed_in": "r²SCAN+U (U = 1 eV on V)", "starting_structure": "a calculated one from the Alexandria database"}, "values": {"filled_shells": {"In 5s": {"electrons_per_atom": 1.9, "centre_eV": -2.76, "lower_mark_eV": -6.8, "upper_mark_eV": -2.2}, "In 5p": {"electrons_per_atom": 0.3, "centre_eV": -6.55, "lower_mark_eV": -8.0, "upper_mark_eV": -4.9}, "Al 3p": {"electrons_per_atom": 0.5, "centre_eV": -7.53, "lower_mark_eV": -7.9, "upper_mark_eV": -4.8}, "V 3d": {"electrons_per_atom": 3.4, "centre_eV": -0.7, "lower_mark_eV": -6.5, "upper_mark_eV": 0.0}, "F 2p": {"electrons_per_atom": 5.7, "centre_eV": -6.37, "lower_mark_eV": -8.0, "upper_mark_eV": -5.2}}, "shares_within_0.3_eV_of_the_valence_band_top_percent": {"V 3d": 92, "F 2p": 7, "the rest": 1}, "shares_within_0.3_eV_of_the_conduction_band_bottom_percent": {"In 5p": 82, "F 2p": 4, "V 3d": 3, "Al 3p": 1, "In 5s": 1, "the rest": 9}, "shares_of_the_highest_filled_state_percent": {"V 3d": 89, "F 2p": 9, "In 5s": 1, "the rest": 1}, "shares_of_the_lowest_empty_state_percent": {"In 5p": 82, "F 2p": 3, "V 3d": 3, "Al 3p": 1, "the rest": 11}, "other_spins_edge_below_the_valence_band_top_eV": 2.02, "other_spins_edge_above_the_conduction_band_bottom_eV": 0.04, "top_and_bottom_have_opposite_spins": false}, "ground_state": {"method": "r²SCAN+U", "program": "our DFT code", "energy_above_hull_meV_per_atom": 60, "magnetic_order": "ferromagnetic", "kind_of_order_is_decided_in_this_method": false}, "notes_on_the_results": {"notes": ["The remaining notes are on the crystal's structure and ground state.", "The magnetic order is undecided, since the lowest states are too close to rank with confidence.", "The gap depends on the order: in r²SCAN+U and on the same k-points, another state, with opposed spins and no net moment, has a gap that is 0.06 eV wider."]}, "run_times": {"this_property": ["Our DFT code, r²SCAN+U single point with density of states (9 atoms, 180 k-points, 1,440-point k-mesh for the density of states, spin-polarised): 29 s on 16 vCPUs (AMD EPYC)."]}}